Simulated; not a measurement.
{"formula": "Cu3NbS4", "space_group": "P-43m", "property": "Seebeck coefficient against doping and temperature", "of": {"carriers": "electrons"}, "method": {"name": "Boltzmann equation at a constant relaxation time, on HSE06's bands with spin–orbit coupling, as our own script fitted them to its levels and r²SCAN's", "program": "The DFT code and BoltzTraP2 26.3.1"}, "notes": ["BoltzTraP2 interpolated the bands from 87 k-points that symmetry leaves distinct, and misses further points near the edges by about 1 meV.", "Each mass is that of one parabolic band with as many electrons and the same conductivity or Seebeck coefficient.", "While one sign of carrier conducts, the coefficient depends on how the relaxation time changes with energy, and not on its length. The second set of values has scattering in proportion to the density of states, which in doped crystals missed measurements by more, nearly always falling short, and sometimes had the wrong sign.", "The highest power factor is sought among the dopings of 10¹⁷ to 10²¹ per cm³ that give the coefficient the carriers' own sign, and leave the Fermi level within 0.5 eV of the gap.", "Doping only moves the Fermi level in the static crystal's bands, which is crude at 10²¹ per cm³. Phonon drag and polarons are left out, and whether the crystal can be so doped or so heated isn't calculated.", "The remaining notes are on the crystal's structure and ground state.", "r²SCAN puts Cu's and Ag's filled d levels too high, so such a compound's gap is typically 0.6 to 1.1 eV too narrow, and can close."], "caution": "Some of these results are doubtful; see the notes after them.", "values": {"net_doping_per_cm3": [1e+18, 1e+19, 1e+20, 1e+21], "seebeck_coefficient_microvolt_per_K": {"300 K": [-614, -417, -225, -76], "600 K": [-703, -504, -308, -128], "900 K": [-748, -550, -352, -162]}, "seebeck_coefficient_with_scattering_by_density_of_states_microvolt_per_K": {"300 K": [-564, -367, -179, -46], "600 K": [-652, -454, -258, -86], "900 K": [-698, -500, -303, -115]}, "conductivity_over_relaxation_time_1e18_per_ohm_m_s": {"300 K": [0.023, 0.23, 2.3, 21], "600 K": [0.022, 0.22, 2.2, 20], "900 K": [0.019, 0.19, 1.9, 17]}, "fermi_level_above_the_conduction_band_bottom_eV": {"300 K": [-0.12, -0.06, 0.01, 0.13], "600 K": [-0.3, -0.18, -0.05, 0.11], "900 K": [-0.5, -0.32, -0.14, 0.07]}, "conductivity_mass_in_electron_masses": {"300 K": [1.2, 1.2, 1.2, 1.3], "600 K": [1.3, 1.3, 1.3, 1.4], "900 K": [1.5, 1.5, 1.5, 1.6]}, "seebeck_mass_in_electron_masses": {"300 K": [2.6, 2.6, 2.6, 2.6], "600 K": [2.5, 2.5, 2.5, 2.4], "900 K": [2.4, 2.4, 2.4, 2.3]}, "highest_power_factor_over_relaxation_time_1e10_W_per_m_K2_s": {"300 K": 14, "600 K": 34, "900 K": 45}, "doping_at_that_power_factor_per_cm3": {"300 K": 4e+20, "600 K": 7e+20, "900 K": 8e+20}, "seebeck_coefficient_at_that_power_factor_microvolt_per_K": {"300 K": -132, "600 K": -155, "900 K": -177}, "gap_of_these_bands_eV": 2.6}, "structure": {"cell": {"a": 5.485}, "sites": [["Cu", "3c", 0, 0.5, 0.5], ["Nb", "1b", 0.5, 0.5, 0.5], ["S", "4e", 0.2568, 0.2568, 0.2568]], "relaxed_in": "r²SCAN", "starting_structure": "a measured one from the Crystallography Open Database"}, "ground_state": {"method": "r²SCAN", "program": "dft", "energy_above_hull_meV_per_atom": 0, "magnetic_order": "none"}, "notes_on_the_results": {"notes": ["The bands are r²SCAN's, corrected by a fit to HSE06's own levels at 40 k-points. Near the edges the fit misses a point that is left out of it by about 4 meV, on average.", "The bands have a gap of 2.60 eV, against a gap of 1.79 eV in r²SCAN with spin–orbit coupling.", "Within 0.3 eV of their bottom, the conduction bands have minima at X (3 valleys). Valleys with a barrier of under 15 meV between them count as one."], "on_the_method": {"known_error": "In our only tests with gaps over 1 eV in r²SCAN, on three oxides and TiCoSb, whose gaps reach 2.2 eV, it fell short of all 14 measured coefficients, typically by a third."}}, "run_times": {"this_property": ["r²SCAN+SOC single point with band energies, 5 runs (8 atoms, 54 k-points): from 16 s (bands at 2 k-points) to 26 s (bands at 19 k-points) on 4 vCPUs (AMD EPYC), summing to 1.8 min.", "r²SCAN+SOC single point with band energies (8 atoms, 54 k-points, bands at 84 k-points): 27 s on 16 vCPUs (AMD EPYC).", "Gaussian-process model of a hybrid's correction to the bands, 3 runs: 1 to 2 s each on 4 vCPUs (AMD EPYC), summing to 4 s.", "HSE06+SOC single point with band energies, 2 runs (8 atoms, 3×3×3 k-mesh, light settings): 2.4 min (bands at 16 k-points) and 2.7 min (bands at 20 k-points) on 16 vCPUs (AMD EPYC).", "BoltzTraP2, band interpolation and Boltzmann transport (8 atoms, 18 bands, 87 irreducible k-points): 6 s on 4 vCPUs (AMD EPYC).", "BoltzTraP2, band interpolation and search for valleys (8 atoms, 18 bands, 87 irreducible k-points): 3 s on 4 vCPUs (AMD EPYC).", "Together these used 97 vCPU-minutes."]}}